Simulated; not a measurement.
{"formula": "Hf2RuPdBi2", "space_group": "I-42d", "property": "point defect", "of": {"defect": "Hf vacancy"}, "method": {"name": "r²SCAN supercell at one k-point, searched from several starting structures in PBEsol, corrected for its size, and set against HSE06's band edges", "program": "VASP 6.6.1, with our DFT code for the band edges and the permittivity, and pydefect 0.10.1 for the correction"}, "notes": ["Charges from +2 to −4 were calculated, in a supercell of 60 atoms whose images lie 12.0 Å apart. There, at one mean-value k-point, away from Γ, VASP relaxed 17 defect structures with PBEsol, and then, with r²SCAN, the best at each charge that the defect held. A relaxation stops, often at its first step in the second functional, once it is predicted to gain under 4 meV more in the first or 8 meV in the second, and that gain is counted. One that runs out of steps may have up to 50 meV left. The size correction (after Kumagai and Oba) uses a static permittivity of 25 to 26 by axis, from our DFT code's perturbation theory with r²SCAN. That functional gives this crystal a direct gap of only 0.34 eV, so the permittivity is a rough one, from a coarse k-mesh that avoids the points of high symmetry.", "The remaining notes are on the crystal's structure and ground state.", "Without spin–orbit coupling, the gap in r²SCAN of a compound of Pb, Bi or Po can be far wider than the real one, as it is in PbTe and Bi₂Te₃."], "caution": "Some of these results are doubtful; see the notes after them.", "structure": {"cell": {"a": 6.424, "c": 12.797}, "sites": [["Hf", "8d", 0.2403, 0.25, 0.125], ["Ru", "4a", 0, 0, 0], ["Pd", "4b", 0, 0, 0.5], ["Bi", "8d", 0.7517, 0.25, 0.125]], "relaxed_in": "r²SCAN", "starting_structure": "a calculated one from the Open Quantum Materials Database"}, "values": {"host_band_gap_eV": 0.55, "stable_charges": [0, -1, -2, -3, -4], "further_charges_may_be_stable": true, "transition_levels": [{"charges": "0/-1", "above_valence_band_eV": null, "below_conduction_band_eV": null}, {"charges": "-1/-2", "above_valence_band_eV": 0.22, "below_conduction_band_eV": 0.33}, {"charges": "-2/-3", "above_valence_band_eV": 0.34, "below_conduction_band_eV": 0.21}, {"charges": "-3/-4", "above_valence_band_eV": 0.5, "below_conduction_band_eV": 0.05}], "formation_energy_with_fermi_level_at_valence_band_top_eV": {"+2": 3.49, "+1": 3.18, "0": 2.7, "-1": 2.79, "-2": 3.01, "-3": 3.35, "-4": 3.85}, "formation_energy_with_fermi_level_in_mid_gap_eV": 2.46, "growth_for_these_energies": {"favours_the_defect": "most", "chemical_potentials_from_elements_at_0_K_eV": {"Hf": -0.52}, "in_equilibrium_with": ["the phases into which the crystal would decompose, in its place", "elemental Bi", "solid Hf₈Bi₉ (structure by analogy)"]}, "unpaired_electrons": {"0": 0, "-1": 1, "-2": null, "-3": 1, "-4": 0}, "capture_of_a_carrier": {"charge_before": -1, "captures": "electron", "zero_phonon_line_eV": 0.33, "relaxation_energy_eV": 0.07, "mean_phonon_energy_meV": null, "huang_rhys_factor": null, "classical_barrier_to_nonradiative_capture_eV": null, "emission_peak_if_radiative_eV": 0.26, "emission_width_at_300_K_eV": 0.14}}, "ground_state": {"method": "r²SCAN", "program": "our DFT code", "energy_above_hull_meV_per_atom": 31, "magnetic_order": "none"}, "notes_on_the_results": {"notes": ["Aligned by the mean electrostatic potential, HSE06's valence-band top lies 0.13 eV below r²SCAN's, and its conduction-band bottom 0.09 eV above r²SCAN's, whose gap is 0.33 eV with the supercell's settings. These values leave out spin–orbit coupling, which widens the ground state's gap by 0.03 eV. Unless it is said below, a deep level stays put while those edges move, so its depth changes by that edge's shift.", "It isn't clear whether one of its orbitals shifts with a band edge from r²SCAN to HSE06, which leaves its donor level and its acceptor level unsettled.", "At a charge of 0, its 2 nearest Ru (at first 2.74 Å away) move about 0.05 Å outwards, its 2 nearest Pd (at first 2.81 Å away) move about 0.1 Å outwards, and its 6 nearest Bi (at first 3.14 to 3.29 Å away) move about 0.05 Å inwards. At a charge of −1, with one unpaired electron and 43% of the atoms' spin on two Ru, its 2 nearest Ru (at first 2.74 Å away) move about 0.05 Å outwards, its 2 nearest Pd (at first 2.81 Å away) move about 0.1 Å outwards, and its 6 nearest Bi (at first 3.14 to 3.29 Å away) move about 0.05 Å inwards. At a charge of −2, with two unpaired electrons and 51% of the atoms' spin on two Ru, its 2 nearest Ru (at first 2.74 Å away) move about 0.1 Å outwards, its 2 nearest Pd (at first 2.81 Å away) move about 0.1 Å outwards, and its 6 nearest Bi (at first 3.14 to 3.29 Å away) move about 0.1 Å inwards. At a charge of −3, with one unpaired electron and 54% of the atoms' spin on two Ru, its 2 nearest Ru (at first 2.74 Å away) move about 0.2 Å outwards, its 2 nearest Pd (at first 2.81 Å away) move about 0.15 Å outwards, and its 6 nearest Bi (at first 3.14 to 3.29 Å away) move about 0.1 Å inwards. At a charge of −4, its 2 nearest Ru (at first 2.74 Å away) move about 0.25 Å outwards, its 2 nearest Pd (at first 2.81 Å away) move about 0.15 Å outwards, and its 6 nearest Bi (at first 3.14 to 3.29 Å away) move about 0.15 Å inwards.", "These energies put the crystal 31 meV per atom above its competing phases of other formulas, so it is taken as level with them, which narrows the chemical potentials' range or fixes them.", "At a charge of −1 the defect can capture an electron from the conduction-band bottom, which frees 0.33 eV. The atoms then move, by 1.7 amu^½ Å in mass-weighted distance, and give 0.07 eV to phonons, so the emission peaks at 0.26 eV. Of that relaxation, 0.03 eV is the correction for the cell's size, mostly for the ions' polarisation beyond it. The motion and its forces are only those within the cell. They relax too little within the cell for the phonons' energy to be told from noise, but by a classical estimate the band is 0.14 eV wide at half its height at 300 K. As it came, that energy is 18 meV, for a Huang–Rhys factor of 3.9, which is only for information. The two states' parabolas cross 0.26 eV up, which is the classical barrier to capture without light. Any error in HSE06's gap passes into these energies. With so little relaxation the barrier can't be told from noise either. In our tests in GaN, this method's emission peaks were 0.15 to 0.9 eV too low.", "The spin isn't settled, since with no unpaired electrons the charge of −2 lies only about 0.01 eV higher than with two. This method has missed carriers that trap themselves on low-spin Co in its oxides, so it may miss one on Pd and Ru here, and a level near a band edge may in truth be deeper. That near the conduction-band bottom, and at so high a charge, (−2/−3) and (−3/−4) may not lie in the gap at all, given the error of the correction for the cell's size.", "These numbers aren't settled, and are only for information. Counted from the valence-band top, the runs put the level (0/−1) at 0.09 eV.", "At a charge of +2 and +1, where it isn't stable, the last carriers may be the band's own, which only so small a cell holds near the defect. The size correction reaches 1.6 eV, so the energy at a charge of −4 is less sure. The level (−3/−4) lies inside r²SCAN's own conduction band, and would leave the gap if it moved with that edge to HSE06's. The charges −1, −2 and −3 are stable by 0.08 eV at most, which is within this method's error, so they may not all be stable. Each charge's spin was chosen at a k-point that splits degenerate levels, and in PBEsol unless another came close there, so a higher one may be the true one."], "on_the_method": {"known_error": "This sort of defect wasn't checked systematically, but donors' levels deeper than 0.1 eV were 0.4 eV from measured ones on average, and anion vacancies' 0.6 eV; formation energies were 0.5 eV off for Schottky and Frenkel pairs, nearly all in halides, and a like calculation of neutral oxygen vacancies was 0.8 eV off."}}, "run_times": {"this_property": ["Our DFT code, r²SCAN single point (12 atoms, 32 k-points): 10 s on 4 vCPUs (AMD EPYC).", "Our DFT code, HSE06 single point with band energies (12 atoms, 75 k-points, bands at 2 k-points): 2.3 min on 16 vCPUs (AMD EPYC).", "Our DFT code, r²SCAN single point with band energies (12 atoms, 75 k-points, bands at 4 k-points): 17 s on 4 vCPUs (AMD EPYC).", "Our DFT code, r²SCAN DFPT permittivity and Born charges with their ground state (12 atoms, 32 k-points): 19 min on 4 vCPUs (AMD EPYC).", "Our DFT code, r²SCAN DFPT Γ-point phonons with their ground state (12 atoms, 32 k-points): 15 min on 16 vCPUs (AMD EPYC).", "pydefect, finite-size charge corrections, 24 runs: 2 to 8 s each on 4 vCPUs, summing to 86 s.", "Its runs, timed or not, include those on the perfect crystal, and any on an element, but not those behind its hull of competing phases."]}}